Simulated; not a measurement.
{"formula": "Zr4ON3F5", "space_group": "P2_1/c", "property": "refractive index and optical absorption", "method": {"name": "r²SCAN by independent particles, moved to HSE06's gap, without excitons, local fields, phonons or spin–orbit coupling", "program": "dft", "known_error": "In our tests on 54 crystals with direct gaps over 1.2 eV, it missed the refractive index measured below the gap by 3% on average, while Abbe numbers were about a quarter too high, and absorption near the edge was often only half the measured."}, "notes": ["The onsets share the error of HSE06's gap. In our tests on 150 semiconductors to which it gave 1 to 4 eV, HSE06 missed the measured gap by 0.3 eV on average, and was up to about 1 eV too narrow in ionic ones.", "Coordinates of k are in the reciprocal axes of the conventional cell.", "The remaining notes are on the crystal's structure and ground state.", "The gap in r²SCAN is typically 20 to 30% too narrow, by our tests."], "values": {"refractive_index_at_long_wavelengths": 2.21, "electronic_permittivity": 4.87, "refractive_index_at_589_nm": 2.28, "refractive_index_at_589_nm_by_polarisation": {"nearly perpendicular to the bc plane": 2.07, "along b": 2.37, "at 3° from c": 2.38}, "birefringence_at_long_wavelengths": 0.262, "birefringence_at_589_nm": 0.307, "abbe_number": 23, "onset_of_direct_absorption_at_1_per_μm_eV": 3.77, "onset_above_band_gap_eV": 0.15, "onset_of_direct_absorption_at_10_per_μm_eV": 4.42, "direct_absorption_at_589_nm_per_μm": 0, "efficiency_of_an_ideal_solar_cell_0.5_μm_thick_by_direct_absorption_percent": 0.3}, "structure": {"cell": {"a": 5.148, "b": 5.37, "c": 21.549, "beta": 90.31}, "sites": [["Zr", "4e", 0.1867, 0.2099, 0.1279], ["Zr", "4e", 0.1903, 0.7338, 0.75], ["Zr", "4e", 0.1982, 0.733, 0.5007], ["Zr", "4e", 0.1989, 0.2169, 0.3717], ["O", "4e", 0.0154, 0.0372, 0.5601], ["N", "4e", 0.0295, 0.0373, 0.938], ["N", "4e", 0.0408, 0.0049, 0.6856], ["N", "4e", 0.0435, 0.0056, 0.8123], ["F", "4e", 0.424, 0.1216, 0.2515], ["F", "4e", 0.4313, 0.6277, 0.6514], ["F", "4e", 0.4355, 0.6388, 0.8506], ["F", "4e", 0.452, 0.1182, 0.0477], ["F", "4e", 0.4755, 0.1215, 0.4488]], "relaxed_in": "r²SCAN", "starting_structure": "a calculated one from the Materials Project"}, "ground_state": {"method": "r²SCAN", "program": "dft", "energy_above_hull_meV_per_atom": 0, "magnetic_order": "none"}, "notes_on_the_results": {"notes": ["Every transition is moved up by 0.79 eV, which makes the least direct gap 3.76 eV, as in HSE06. The band gap in HSE06 is 3.62 eV, and without phonons nothing is absorbed between the two.", "The transition across r²SCAN's least direct gap, at the zone-boundary point k = (0.5, 0, 0), is weak: its Kane energy 2|p|²/m is 0.62 eV, as a mean over polarisations. That is summed over the 2 transitions within about 0.03 eV of the lowest. The first transition at that point whose mean Kane energy is 1 eV or more lies 0.72 eV higher.", "Some polarisation reaches 1 per μm at 3.76 eV, and at 4.26 eV all of them do, a spread of 0.50 eV. The first polarisation lies along b and the last nearly perpendicular to the bc plane, 90° apart.", "Up to 11 eV, the mean ε₂, smoothed by 0.1 eV, has peaks of 4.2 at 4.9 eV and 6.0 at 9.5 eV."]}, "run_times": {"this_property": ["HSE06 single point with band energies (52 atoms, 18 k-points, bands at 8 k-points): 51 s on 32 vCPUs (AMD EPYC).", "r²SCAN single point with independent-particle optics (52 atoms, 30 k-points, 425 bands, k·p interpolation between the k-points): 99 s on 16 vCPUs (AMD EPYC).", "r²SCAN single point with independent-particle optics (52 atoms, 30 k-points, 1 k-point for the optics, 156 empty bands): 41 s on 16 vCPUs (AMD EPYC).", "Together these used 65 vCPU-minutes."]}}